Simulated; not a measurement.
{"formula": "MnAl2Sb2(PO4)6", "space_group": "R-3", "property": "refractive index and optical absorption", "method": {"name": "r²SCAN+U by independent particles, moved to HSE06's gap, without excitons, local fields, phonons or spin–orbit coupling", "program": "dft", "known_error": "We have no test on magnets, and in our tests on 54 other crystals with direct gaps over 1.2 eV, it missed the refractive index measured below the gap by 3% on average."}, "notes": ["In a magnet one shift for all transitions is crude, and those within an ion's own shell, which colour many such crystals, are missing. If p, d or f levels of Sb form a band edge, spin–orbit coupling mixes them, which can brighten a weak or forbidden transition, though not one that parity forbids.", "The onsets share the error of HSE06's gap. We have no test on such salts of divalent manganese, and in our tests on ten ionic halides without moments, to which it gave 4 to 6 eV, HSE06 was 1.1 to 2.6 eV narrower than the measured band gap.", "The remaining notes are on the crystal's structure and ground state.", "In our tests on oxides of divalent Mn or Ni, the gap in r²SCAN with a U was mostly too narrow, by up to 1.8 eV.", "r²SCAN+U can choose the wrong magnetic order, or give one to a crystal that really has none."], "caution": "The crystal's structure or ground state is in some doubt; see the notes after the results.", "values": {"refractive_index_at_long_wavelengths": 1.64, "electronic_permittivity": 2.7, "refractive_index_at_589_nm": 1.66, "birefringence_at_long_wavelengths": 0.006, "birefringence_at_589_nm": 0.006, "abbe_number": 61, "onset_of_direct_absorption_at_1_per_μm_eV": 5.74, "onset_above_band_gap_eV": 0.44, "onset_of_direct_absorption_at_10_per_μm_eV": 6.09, "direct_absorption_at_589_nm_per_μm": 0, "efficiency_of_an_ideal_solar_cell_0.5_μm_thick_by_direct_absorption_percent": 0.0}, "structure": {"cell": {"a": 8.32, "c": 21.22}, "sites": [["Mn", "3a", 0, 0, 0], ["Al", "6c", 0, 0, 0.1442], ["Sb", "6c", 0, 0, 0.3579], ["P", "18f", 0.0104, 0.2923, 0.7517], ["O", "18f", 0.0067, 0.1901, 0.8098], ["O", "18f", -0.0145, 0.8187, 0.9157], ["O", "18f", 0.069, 0.2222, 0.6926], ["O", "18f", 0.0734, 0.2174, 0.4106]], "relaxed_in": "r²SCAN+U (U = 1.7 eV on Mn)", "starting_structure": "a calculated one from the Materials Project"}, "ground_state": {"method": "r²SCAN+U", "program": "dft", "energy_above_hull_meV_per_atom": 0, "magnetic_order": "ferromagnetic", "kind_of_order_is_decided_in_this_method": false}, "notes_on_the_results": {"notes": ["Every transition is moved up by 1.10 eV, which makes the least direct gap 5.31 eV, as in HSE06. That is also its band gap, to within 0.02 eV.", "The transition across r²SCAN+U's least direct gap, at Γ, is forbidden or nearly so: its Kane energy 2|p|²/m is under 0.01 eV. The first transition at that point whose mean Kane energy is 1 eV or more lies 0.94 eV higher.", "Direct absorption that is under 1 per μm, but can still matter in a thick piece, begins at the least direct gap of 5.31 eV.", "Up to 12 eV, the mean ε₂, smoothed, has peaks of 1.1 at 6.3 eV and 1.2 at 7.8 eV.", "The remaining notes are on the crystal's structure and ground state.", "The magnetic order is undecided, since the lowest states are too close to rank with confidence. The spins lie 8.3 Å or more apart and hardly couple, so they would be paramagnetic at all but the lowest temperatures."]}, "run_times": {"this_property": ["HSE06 single point with band energies (35 atoms, 16 k-points, bands at 2 k-points, spin-polarised): 63 s on 16 vCPUs (AMD EPYC).", "r²SCAN+U single point with independent-particle optics, 2 runs (35 atoms, 128 k-points, spin-polarised): 41 s (1 k-point for the optics, 62 empty bands) and 22 min (101 empty bands) on 16 vCPUs (AMD EPYC).", "Together these used 6.4 vCPU-hours."]}}